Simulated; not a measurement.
{"material": "amorphous Al₂O₃ on monolayer MoS₂", "family": "amorphous insulators on monolayer channels", "design": {"channel": "MoS2", "host": "Al", "guest": "Al", "share": 0.4, "nitrogen": 0}, "what": "one periodic stack of amorphous Al₂O₃ and monolayer MoS₂, with two interfaces", "formula": "Al54Mo12H8O85S24", "method": "A stack is periodic, with one perfect trigonal prismatic sheet of 12 formula units between the two faces of a film of the insulator. The film was melted and quenched alone by the learned potential PET-MAD, with every mass set to 25 u, and four hydrogens on each face, which extra anions balance (two H₂O in an oxide). Restraints kept it within 21 Å, the anions apart, and each hydrogen on an anion near its face. That potential, with D3's dispersion, laid the sheet on the film and set the stack's height. Then r²SCAN+rVV10 relaxed its atoms for up to about eight steps at Γ, and r²SCAN at one other k-point lined up the sheet and the film's middle by the potentials at their atoms. The insulator's edges are medians over 6 cells of the glass alone, which PET-MAD quenched and r²SCAN relaxed. They are from PBE0 with 1/ε∞ of exact exchange, in one snapshot of PET-MAD's zero-point and 300 K vibrations. The sheet is cut from the 2H crystal, as r²SCAN+rVV10 relaxes that. Its edges are the free sheet's in HSE06, each moved as spin–orbit coupling moves r²SCAN's. The code is our DFT code, but for the crystal, the spin–orbit shifts and the glass's ε∞, which are VASP's.", "check_against_measurements": {"summary": "This method failed its check, against 20 barriers for holes by photoemission on MoS₂ and WS₂ of one or more layers. A change of insulator was 1.31 eV off (root mean square), where 0.5 was allowed and predicting no change gives 1.28. The values were 1.0 eV off, and the worst, one each of TiO₂ and ZnO, 2.5 eV. Three changes of channel on silica were 0.95 eV off, against 0.57. Six conduction edges by internal photoemission were from 0.4 eV too low to 1.4 eV too high. These figures are from before hydrogen was tethered to the anions in the melt. The channel's gap, which the barrier for electrons subtracts, is unchecked, as are the density, the permittivity and the bonds.", "properties": {}}, "caveats": ["The barriers rest on the dipoles of the film's faces, which the potential and the assumed amount of hydrogen set, and the standard errors leave that out. The potential feels no long-range field, and nothing keeps a film unpolarised. So a stack's barriers are for the film's middle, between faces whose own can differ by 2 eV. An insulator that is grown on a sheet may meet it quite differently, and its screening of the sheet's gap isn't included.", "A stack has a gap if r²SCAN gives it over 0.3 eV at its one k-point. The others are averaged in, and the mean is unsound if they are the majority.", "By our own rule, a cell is partly crystallised if its cations' strongest Bragg peak is over half a perfect crystal's. Glassy ones have 0.15 to 0.4 of it, and some lie between.", "The hybrid's gaps of these glasses can miss those of real films by about 2 eV either way. Silica's is 9.9 eV against a measured 8.9 (Afanas'ev and Stesmans, 2000).", "The quick quench leaves defects in some films, such as molecules of water, or silicon with under four anions."], "against_photoemission": "In this design's mean, the insulator's conduction edge over the channel's valence edge is 0.23 eV above one group's measured value, and the barrier for holes is 0.39 eV below one group's measured value. In this design's estimate for four sheets, against channels of more than one layer, the barrier for holes is 0.30 eV above the median of 2 series of measurements (whose values span 0.0 eV).", "this_stack": {"electron_barrier_ev": 2.846, "hole_barrier_ev": 2.315, "r2scan_gap_at_one_k_point_ev": 2.095}, "mean_of_all_stacks": {"electron_barrier_ev": 2.238, "hole_barrier_ev": 2.924, "percent_with_a_gap": 100.0}, "partly_crystallised": false, "strongest_bragg_peak_of_the_cations": 0.156, "closest_pair_across_without_hydrogen": {"atoms": "S–O", "angstrom": 3.02}, "hydrogens_on_no_anion": 0, "quench_ps": 14.4, "structure_from_learned_potential": {"lattice_angstrom": [[11.0, 0.0, 0.0], [-5.5, 9.526, 0.0], [0.0, 0.0, 25.371]], "sites_fractional": [["Mo", 0.1568, 0.663, 0.0391], ["S", 0.8235, 0.3305, 0.9783], ["S", 0.8252, 0.3306, 0.101], ["Mo", 0.3247, 0.9977, 0.0397], ["S", 0.9903, 0.6635, 0.9782], ["S", 0.9916, 0.6633, 0.101], ["Mo", 0.1585, 0.1639, 0.0395], ["S", 0.8255, 0.8294, 0.9801], ["S", 0.8251, 0.8294, 0.1011], ["Mo", 0.3249, 0.4968, 0.0391], ["S", 0.9908, 0.1622, 0.9781], ["S", 0.9923, 0.1647, 0.1009], ["Mo", 0.4921, 0.8305, 0.0399], ["S", 0.1574, 0.4966, 0.9776], ["S", 0.1568, 0.4963, 0.0996], ["Mo", 0.4919, 0.3312, 0.0397], ["S", 0.1575, 0.9971, 0.9784], ["S", 0.1585, 0.9981, 0.101], ["Mo", 0.6579, 0.6625, 0.0402], ["S", 0.3254, 0.3304, 0.9781], ["S", 0.3248, 0.3311, 0.1007], ["Mo", 0.8249, 0.9968, 0.0403], ["S", 0.4929, 0.6647, 0.9785], ["S", 0.491, 0.6636, 0.101], ["Mo", 0.6583, 0.1646, 0.0401], ["S", 0.3253, 0.8302, 0.9785], ["S", 0.3242, 0.8301, 0.1006], ["Mo", 0.8246, 0.4969, 0.0398], ["S", 0.4926, 0.1649, 0.9786], ["S", 0.4915, 0.1645, 0.101], ["Mo", 0.9923, 0.8301, 0.04], ["S", 0.6588, 0.4974, 0.9786], ["S", 0.6582, 0.4965, 0.1012], ["Mo", 0.9902, 0.3295, 0.0389], ["S", 0.6582, 0.9988, 0.9793], ["S", 0.658, 0.9973, 0.1015], ["Al", 0.9924, 0.1578, 0.523], ["Al", 0.9145, 0.842, 0.6927], ["O", 0.703, 0.7924, 0.5943], ["O", 0.3459, 0.0505, 0.5305], ["O", 0.909, 0.5207, 0.5515], ["O", 0.1995, 0.6814, 0.3782], ["O", 0.1239, 0.29, 0.4853], ["Al", 0.2646, 0.6427, 0.5697], ["O", 0.6896, 0.9105, 0.3998], ["O", 0.976, 0.9408, 0.4165], ["Al", 0.8748, 0.0329, 0.4025], ["O", 0.1316, 0.2019, 0.7329], ["O", 0.5635, 0.0794, 0.4547], ["O", 0.7749, 0.5669, 0.7779], ["O", 0.4882, 0.5626, 0.4811], ["Al", 0.222, 0.5791, 0.2798], ["O", 0.3641, 0.3235, 0.5314], ["O", 0.3053, 0.5162, 0.7089], ["O", 0.0963, 0.6453, 0.276], ["Al", 0.6527, 0.1665, 0.7871], ["Al", 0.4107, 0.9375, 0.7091], ["O", 0.506, 0.4976, 0.635], ["O", 0.9747, 0.2485, 0.5786], ["Al", 0.4889, 0.3823, 0.5822], ["Al", 0.6739, 0.6345, 0.6127], ["O", 0.7098, 0.4448, 0.4578], ["O", 0.3763, 0.7503, 0.8165], ["O", 0.1942, 0.7, 0.5217], ["O", 0.5152, 0.247, 0.6044], ["O", 0.298, 0.8744, 0.4398], ["O", 0.8875, 0.5739, 0.3593], ["O", 0.31, 0.3593, 0.3972], ["Al", 0.1057, 0.1679, 0.8031], ["O", 0.9125, 0.0141, 0.3322], ["Al", 0.5947, 0.753, 0.4501], ["Al", 0.5326, 0.815, 0.7818], ["O", 0.5275, 0.4925, 0.8543], ["O", 0.422, 0.1276, 0.3872], ["Al", 0.1273, 0.3869, 0.6148], ["Al", 0.588, 0.2008, 0.6612], ["O", 0.5164, 0.2231, 0.8039], ["Al", 0.3043, 0.4402, 0.4941], ["O", 0.9277, 0.0563, 0.8266], ["O", 0.2312, 0.3146, 0.6404], ["O", 0.25, 0.4821, 0.5553], ["O", 0.2623, 0.1157, 0.4535], ["O", 0.7812, 0.6725, 0.67], ["O", 0.424, 0.7417, 0.6055], ["O", 0.0273, 0.3465, 0.6802], ["Al", 0.9293, 0.8054, 0.4638], ["Al", 0.5084, 0.3002, 0.743], ["O", 0.926, 0.4142, 0.446], ["Al", 0.9267, 0.3566, 0.8195], ["O", 0.4544, 0.0149, 0.6433], ["O", 0.4846, 0.948, 0.3515], ["O", 0.3636, 0.2338, 0.6995], ["Al", 0.7968, 0.201, 0.5847], ["O", 0.5742, 0.8501, 0.502], ["Al", 0.3845, 0.0453, 0.4615], ["Al", 0.0483, 0.3585, 0.4409], ["O", 0.2087, 0.53, 0.2155], ["Al", 0.8206, 0.41, 0.5013], ["Al", 0.0913, 0.6931, 0.6615], ["Al", 0.3151, 0.2023, 0.393], ["O", 0.2137, 0.5238, 0.4437], ["Al", 0.829, 0.8558, 0.821], ["O", 0.6492, 0.5225, 0.5562], ["O", 0.6507, 0.7494, 0.7887], ["O", 0.2867, 0.2525, 0.8369], ["O", 0.6503, 0.8081, 0.2961], ["O", 0.1538, 0.8775, 0.3467], ["Al", 0.3894, 0.4159, 0.6883], ["O", 0.0002, 0.2265, 0.3925], ["Al", 0.5896, 0.8427, 0.5727], ["Al", 0.3779, 0.0688, 0.5976], ["O", 0.9388, 0.4985, 0.8502], ["O", 0.7211, 0.2673, 0.3684], ["Al", 0.3009, 0.8713, 0.3701], ["Al", 0.6749, 0.0496, 0.4979], ["O", 0.5048, 0.4613, 0.7477], ["Al", 0.0267, 0.6952, 0.5387], ["O", 0.9194, 0.8678, 0.7602], ["Al", 0.1003, 0.8805, 0.7657], ["Al", 0.3531, 0.6837, 0.6748], ["Al", 0.0121, 0.7076, 0.3235], ["O", 0.6516, 0.3689, 0.6969], ["O", 0.1551, 0.0333, 0.8021], ["O", 0.7165, 0.8871, 0.8766], ["O", 0.676, 0.0261, 0.5717], ["O", 0.2595, 0.7693, 0.6898], ["O", 0.0755, 0.3399, 0.7985], ["Al", 0.0507, 0.9305, 0.5907], ["Al", 0.156, 0.2856, 0.3553], ["O", 0.0569, 0.811, 0.7017], ["Al", 0.5437, 0.821, 0.3487], ["Al", 0.8078, 0.4294, 0.3978], ["O", 0.9376, 0.8122, 0.3004], ["Al", 0.6188, 0.5765, 0.7976], ["O", 0.4923, 0.8227, 0.7144], ["O", 0.8495, 0.0799, 0.4777], ["O", 0.1843, 0.1414, 0.342], ["Al", 0.7719, 0.052, 0.848], ["O", 0.0808, 0.778, 0.6033], ["O", 0.5579, 0.1176, 0.725], ["Al", 0.045, 0.961, 0.3482], ["O", 0.6385, 0.997, 0.7987], ["O", 0.8211, 0.3049, 0.7588], ["Al", 0.8794, 0.3567, 0.6936], ["O", 0.2251, 0.0599, 0.6183], ["O", 0.9347, 0.5375, 0.6884], ["O", 0.7797, 0.2119, 0.8504], ["O", 0.0811, 0.0748, 0.5448], ["Al", 0.2499, 0.1457, 0.5192], ["O", 0.7621, 0.2478, 0.6448], ["O", 0.3793, 0.6926, 0.3109], ["Al", 0.1706, 0.6924, 0.4503], ["O", 0.8483, 0.7332, 0.858], ["Al", 0.2961, 0.5856, 0.377], ["Al", 0.6423, 0.5481, 0.487], ["O", 0.9921, 0.9857, 0.65], ["O", 0.0906, 0.7514, 0.8102], ["O", 0.0139, 0.7028, 0.462], ["O", 0.3088, 0.9502, 0.7656], ["Al", 0.5762, 0.1162, 0.3847], ["O", 0.1814, 0.4454, 0.3292], ["O", 0.8382, 0.9306, 0.217], ["O", 0.3319, 0.9767, 0.8641], ["Al", 0.1387, 0.3673, 0.7322], ["Al", 0.2753, 0.8255, 0.8186], ["O", 0.7421, 0.7182, 0.4599], ["Al", 0.913, 0.632, 0.8307], ["O", 0.959, 0.8186, 0.5335], ["O", 0.7489, 0.2396, 0.5242], ["Al", 0.1782, 0.1465, 0.6697], ["O", 0.1607, 0.5713, 0.6272], ["Al", 0.3331, 0.1125, 0.822], ["Al", 0.835, 0.8895, 0.2822], ["O", 0.4693, 0.6899, 0.3987], ["Al", 0.7847, 0.5415, 0.7103], ["H", 0.5884, 0.7594, 0.2671], ["H", 0.9184, 0.9572, 0.1952], ["H", 0.266, 0.4998, 0.1981], ["H", 0.0683, 0.6374, 0.2395], ["H", 0.5702, 0.528, 0.888], ["H", 0.3418, 0.9759, 0.9018], ["H", 0.3601, 0.3482, 0.8471], ["H", 0.7486, 0.8699, 0.9097]]}, "structure_after_r2scan": {"lattice_angstrom": [[11.0, 0.0, 0.0], [-5.5, 9.526, 0.0], [0.0, 0.0, 25.371]], "sites_fractional": [["Mo", 0.1678, 0.6831, 0.0374], ["S", 0.834, 0.3508, 0.976], ["S", 0.8361, 0.3515, 0.0994], ["Mo", 0.3353, 0.0177, 0.038], ["S", 0.0017, 0.6839, 0.9758], ["S", 0.0024, 0.6833, 0.0995], ["Mo", 0.168, 0.1839, 0.0376], ["S", 0.8363, 0.8502, 0.9782], ["S", 0.8356, 0.85, 0.0994], ["Mo", 0.3346, 0.5173, 0.0374], ["S", 0.0007, 0.1829, 0.9759], ["S", 0.0021, 0.185, 0.0994], ["Mo", 0.5025, 0.8507, 0.0382], ["S", 0.1679, 0.5168, 0.9753], ["S", 0.1672, 0.5164, 0.0982], ["Mo", 0.5013, 0.3506, 0.0379], ["S", 0.1685, 0.0173, 0.9762], ["S", 0.1687, 0.0178, 0.0995], ["Mo", 0.6676, 0.6832, 0.0384], ["S", 0.3348, 0.3504, 0.976], ["S", 0.3343, 0.3509, 0.0992], ["Mo", 0.8351, 0.0178, 0.0385], ["S", 0.5021, 0.6843, 0.9763], ["S", 0.5006, 0.6831, 0.0997], ["Mo", 0.6685, 0.1849, 0.0383], ["S", 0.3361, 0.8502, 0.9769], ["S", 0.3344, 0.8498, 0.0993], ["Mo", 0.8355, 0.5175, 0.0377], ["S", 0.5022, 0.1845, 0.9762], ["S", 0.5013, 0.1843, 0.0997], ["Mo", 0.0031, 0.8502, 0.0381], ["S", 0.6684, 0.5176, 0.9766], ["S", 0.6683, 0.5166, 0.0995], ["Mo", 0.0011, 0.3505, 0.0371], ["S", 0.6686, 0.0192, 0.9771], ["S", 0.6686, 0.0178, 0.1], ["Al", 0.9885, 0.1491, 0.5248], ["Al", 0.9089, 0.8379, 0.6925], ["O", 0.6988, 0.7883, 0.5955], ["O", 0.3388, 0.0514, 0.5286], ["O", 0.9114, 0.5134, 0.5526], ["O", 0.2074, 0.6711, 0.3838], ["O", 0.1263, 0.2784, 0.4879], ["Al", 0.2602, 0.6395, 0.5712], ["O", 0.6886, 0.9058, 0.4011], ["O", 0.9758, 0.9348, 0.4179], ["Al", 0.8736, 0.0274, 0.4042], ["O", 0.1271, 0.1964, 0.7337], ["O", 0.5586, 0.0722, 0.4549], ["O", 0.77, 0.5627, 0.7784], ["O", 0.4874, 0.5542, 0.4823], ["Al", 0.2179, 0.5728, 0.2814], ["O", 0.3617, 0.3219, 0.5343], ["O", 0.3013, 0.5113, 0.7098], ["O", 0.0959, 0.6435, 0.276], ["Al", 0.6471, 0.1614, 0.787], ["Al", 0.406, 0.9327, 0.7087], ["O", 0.5036, 0.492, 0.6354], ["O", 0.971, 0.2419, 0.5796], ["Al", 0.4901, 0.3778, 0.5828], ["Al", 0.6711, 0.6304, 0.6129], ["O", 0.7126, 0.439, 0.4582], ["O", 0.3718, 0.7455, 0.8164], ["O", 0.1951, 0.6987, 0.5217], ["O", 0.5137, 0.2411, 0.6042], ["O", 0.2881, 0.8813, 0.4384], ["O", 0.8877, 0.5639, 0.359], ["O", 0.314, 0.3696, 0.3842], ["Al", 0.1001, 0.1617, 0.8037], ["O", 0.9136, 0.0114, 0.3335], ["Al", 0.5942, 0.7467, 0.4513], ["Al", 0.5283, 0.8104, 0.782], ["O", 0.5258, 0.4888, 0.8548], ["O", 0.4355, 0.1436, 0.3865], ["Al", 0.1222, 0.382, 0.6161], ["Al", 0.5832, 0.1936, 0.661], ["O", 0.5117, 0.2177, 0.8037], ["Al", 0.3035, 0.4392, 0.4982], ["O", 0.9222, 0.0501, 0.8275], ["O", 0.2258, 0.3095, 0.6417], ["O", 0.2434, 0.4777, 0.5577], ["O", 0.2723, 0.1354, 0.4505], ["O", 0.777, 0.6672, 0.6705], ["O", 0.4198, 0.7369, 0.6069], ["O", 0.0226, 0.342, 0.6814], ["Al", 0.9264, 0.8001, 0.4656], ["Al", 0.5048, 0.2957, 0.7427], ["O", 0.9313, 0.4086, 0.4474], ["Al", 0.9215, 0.3517, 0.8204], ["O", 0.4476, 0.0085, 0.6427], ["O", 0.4798, 0.9401, 0.3528], ["O", 0.3596, 0.2286, 0.6999], ["Al", 0.7928, 0.1953, 0.585], ["O", 0.5709, 0.8435, 0.5028], ["Al", 0.3847, 0.0538, 0.4591], ["Al", 0.053, 0.3505, 0.443], ["O", 0.2117, 0.5318, 0.2159], ["Al", 0.8233, 0.4047, 0.5019], ["Al", 0.0878, 0.6877, 0.6625], ["Al", 0.3241, 0.214, 0.3882], ["O", 0.2212, 0.5072, 0.4462], ["Al", 0.8248, 0.851, 0.8208], ["O", 0.6503, 0.5182, 0.5569], ["O", 0.6458, 0.7442, 0.7892], ["O", 0.2811, 0.2452, 0.8381], ["O", 0.6487, 0.8082, 0.2968], ["O", 0.1504, 0.8653, 0.3461], ["Al", 0.384, 0.4101, 0.688], ["O", 0.0023, 0.2182, 0.3949], ["Al", 0.5853, 0.8381, 0.5737], ["Al", 0.373, 0.0642, 0.596], ["O", 0.9327, 0.4937, 0.8512], ["O", 0.7294, 0.2567, 0.37], ["Al", 0.2961, 0.8559, 0.37], ["Al", 0.671, 0.0436, 0.4981], ["O", 0.4999, 0.4562, 0.7476], ["Al", 0.0236, 0.6892, 0.5398], ["O", 0.9137, 0.863, 0.7601], ["Al", 0.0941, 0.8756, 0.7654], ["Al", 0.3482, 0.6782, 0.676], ["Al", 0.005, 0.7, 0.3223], ["O", 0.6488, 0.3636, 0.6974], ["O", 0.1486, 0.0267, 0.8027], ["O", 0.7088, 0.8816, 0.877], ["O", 0.6708, 0.0209, 0.5722], ["O", 0.2542, 0.7627, 0.6923], ["O", 0.07, 0.3342, 0.7994], ["Al", 0.0506, 0.9255, 0.5913], ["Al", 0.1446, 0.2744, 0.3506], ["O", 0.0513, 0.8065, 0.7015], ["Al", 0.5407, 0.8133, 0.3505], ["Al", 0.8125, 0.4204, 0.3983], ["O", 0.9319, 0.8057, 0.3018], ["Al", 0.6125, 0.5706, 0.7972], ["O", 0.4895, 0.8189, 0.7147], ["O", 0.8471, 0.073, 0.4791], ["O", 0.1829, 0.1339, 0.3413], ["Al", 0.7667, 0.047, 0.8482], ["O", 0.0822, 0.7736, 0.6037], ["O", 0.5537, 0.1112, 0.7248], ["Al", 0.0448, 0.9542, 0.3498], ["O", 0.633, 0.9924, 0.7994], ["O", 0.8159, 0.2995, 0.7599], ["Al", 0.8737, 0.351, 0.6944], ["O", 0.2221, 0.0539, 0.6201], ["O", 0.931, 0.5325, 0.6896], ["O", 0.7757, 0.2071, 0.8518], ["O", 0.0785, 0.0659, 0.5448], ["Al", 0.2448, 0.1491, 0.5163], ["O", 0.7583, 0.242, 0.6452], ["O", 0.3772, 0.6787, 0.3129], ["Al", 0.1712, 0.6984, 0.4515], ["O", 0.8482, 0.7326, 0.859], ["Al", 0.2998, 0.5622, 0.3789], ["Al", 0.6422, 0.5409, 0.4874], ["O", 0.9877, 0.9812, 0.65], ["O", 0.0851, 0.7449, 0.8091], ["O", 0.0099, 0.6969, 0.4633], ["O", 0.3043, 0.947, 0.7655], ["Al", 0.5766, 0.1111, 0.3848], ["O", 0.1628, 0.434, 0.328], ["O", 0.842, 0.929, 0.2183], ["O", 0.3251, 0.9701, 0.8635], ["Al", 0.1341, 0.3615, 0.7332], ["Al", 0.2696, 0.8197, 0.8175], ["O", 0.7403, 0.7119, 0.4607], ["Al", 0.9083, 0.6278, 0.831], ["O", 0.9532, 0.81, 0.5354], ["O", 0.7468, 0.2336, 0.524], ["Al", 0.174, 0.1407, 0.6702], ["O", 0.1568, 0.568, 0.6288], ["Al", 0.3276, 0.1058, 0.8211], ["Al", 0.8331, 0.887, 0.2837], ["O", 0.472, 0.6817, 0.3998], ["Al", 0.7807, 0.5371, 0.7107], ["H", 0.5849, 0.756, 0.2686], ["H", 0.9208, 0.9451, 0.1973], ["H", 0.2667, 0.4959, 0.2003], ["H", 0.0721, 0.6368, 0.2391], ["H", 0.5706, 0.5317, 0.8875], ["H", 0.3475, 0.9717, 0.9003], ["H", 0.3535, 0.341, 0.848], ["H", 0.7466, 0.865, 0.9088]]}, "definitions": "The barrier for holes is the channel's valence edge less the insulator's, and that for electrons is the insulator's conduction edge less the channel's. By our own rule, the glass's valence edge passes over one filled level for every 20 anions, which in oxides usually puts it 0.2 to 0.7 eV under the highest, and with nitrogen can put it further. Its conduction edge passes over up to as many empty levels that are spread over fewer than ten atoms.", "run_times": ["r²SCAN and HSE06 on the channel in our DFT code, 2 runs (3 to 12 atoms): 8 to 30 s each on 16 vCPUs (AMD EPYC, Intel Xeon).", "melt, quench and vibrations of the glass with PET-MAD, 6 runs (125 atoms): 1,840 to 2,189 s each on 4 vCPUs (Intel Xeon).", "r²SCAN relaxation of the glass in our DFT code, 6 runs (125 atoms): 111 to 282 s each on 16 vCPUs (AMD EPYC, Intel Xeon).", "levels of the glass in our DFT code, once with HSE06 and twice with dielectric-dependent PBE0, 6 runs (125 atoms): 141 to 354 s each on 16 vCPUs (AMD EPYC, Intel Xeon).", "melt and quench of the film with PET-MAD, 16 runs (147 atoms): 1,291 to 2,036 s each on 4 vCPUs (AMD EPYC, Intel Xeon).", "relaxation of the sheet on the film with PET-MAD and D3, 16 runs (183 atoms): 588 to 956 s each on 4 vCPUs (AMD EPYC).", "r²SCAN+rVV10 relaxation of the stack in our DFT code, 16 runs (183 atoms): 47 to 216 s each on 16 vCPUs (AMD EPYC, Intel Xeon)."]}